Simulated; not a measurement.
{"formula": "Tl2TaCl4F2", "space_group": "C2/m", "property": "band gap", "method": {"name": "HSE06, without phonons or spin–orbit coupling", "program": "dft", "known_error": "In our one test on a magnet of a 4d or 5d metal HSE06's gap was about 2 eV wider than the measured one, and in 44 magnetic insulators of 3d metals it missed by 0.7 eV on average."}, "notes": ["Whether the gap is direct is judged in the zone of the magnetic cell, which is twice as large as the crystal's primitive cell and folds its bands.", "Spin–orbit coupling, which is left out, may narrow this gap.", "In our tests on 202 insulators with thallium, it took 0.15 eV off the gap in the median, and up to 1.0.", "An atomic sphere holds only a third to three quarters of a 4d or 5d ion's spin.", "The remaining notes are on the crystal's structure and ground state.", "The magnetic orders were compared without spin–orbit coupling, which is strong on Ta, and can change which is lowest.", "r²SCAN+rVV10 can choose the wrong magnetic order, or give one to a crystal that really has none."], "structure": {"cell": {"a": 8.517, "b": 10.04, "c": 6.577, "beta": 129.91}, "sites": [["Tl", "4g", 0, 0.2721, 0], ["Ta", "2c", 0, 0, 0.5], ["Cl", "4h", 0, 0.2437, 0.5], ["Cl", "4i", 0.2048, 0, 0.9813], ["F", "4i", 0.2477, 0, 0.5536]], "relaxed_in": "r²SCAN+rVV10", "starting_structure": "a calculated one, made by putting other elements into a structure from the Materials Project or the Crystallography Open Database and relaxing it with the learned potential PET-OMat"}, "values": {"band_gap_eV": 2.16, "gap_type": "direct", "least_direct_gap_eV": 2.16, "band_gap_with_spin_orbit_eV": null, "sizes_of_the_largest_moments_within_atomic_spheres_μB": {"Ta": 0.33}}, "ground_state": {"method": "r²SCAN+rVV10", "program": "dft", "energy_above_hull_meV_per_atom": 21, "band_gap_eV": 1.39, "band_gap_with_spin_orbit_eV": 1.08, "magnetic_order": "antiferromagnetic"}, "notes_on_the_results": {"notes": ["HSE06 with spin–orbit coupling isn't set up here for magnets. The change that the coupling makes in r²SCAN+rVV10 would leave a gap of 1.85 eV, but what it does to this partly filled shell there needn't hold in HSE06.", "The remaining notes are on the crystal's structure and ground state.", "The crystal's strongest bonds, judged by their lengths, formed chains before its relaxation, and now form a three-dimensional network."]}, "run_times": {"this_property": ["HSE06 single point with band energies (18 atoms, 18 k-points, bands at 4 k-points, spin-polarised): 54 s on 16 vCPUs (Intel Xeon)."]}}